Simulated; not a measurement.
{"formula": "AuSb", "space_group": "Fm-3m", "property": "Mössbauer parameters", "of": {"nucleus": "197Au"}, "method": {"name": "r²SCAN", "program": "dft", "known_error": "In our tests on ten salts, and no alloy, its splittings missed the measured ones by 0.4 mm/s on average, and by as much where they were small."}, "notes": ["The parameters are for atoms at rest. They are calculated with harder PAW data than usual. Velocities are for the γ ray of 77.3 keV.", "The line was fitted to shifts from −1.47 to +2.45 mm/s, so one outside that range may be further off.", "The values leave out spin–orbit coupling."], "values": {"sites": {"Au": {"isomer_shift_mm_per_s": null, "quadrupole_splitting_mm_per_s": 0}}}, "structure": {"cell": {"a": 5.7}, "sites": [["Au", "4a", 0, 0, 0], ["Sb", "4b", 0.5, 0.5, 0.5]], "relaxed_in": "r²SCAN", "starting_structure": "a calculated one from the Alexandria database"}, "ground_state": {"method": "r²SCAN", "program": "dft", "energy_above_hull_meV_per_atom": 27, "magnetic_order": "none"}, "notes_on_the_results": {"notes": ["At Au the isomer shift comes out as +3.72 mm/s.", "By Löwdin's projections, Au's d orbitals hold 9.61 electrons. These counts move charge from anions to cations, so they compare only between sites with like neighbours, and to about 0.03 electron.", "The isomer shift is against a source in Pt, from the density at the nucleus by a straight line that is fitted to the measured shifts of 12 sites. It misses those by nearly a fifth of their range, so the shift isn't given as a value.", "The remaining notes are on the crystal's structure and ground state.", "The crystal's relaxation began in space group P2_1/m with 4 atoms in the primitive cell, and ended within 0.03 Å of the higher symmetry of space group Fm-3m."]}, "run_times": {"this_property": ["r²SCAN single point with electric field gradients, 2 runs (2 atoms, 800 eV cutoff): 12 s (20×20×20 k-mesh) and 25 s (28×28×28 k-mesh) on 4 vCPUs (AMD EPYC).", "r²SCAN single point (2 atoms, 17×17×17 k-mesh): 5 s on 4 vCPUs (AMD EPYC).", "Together these used 2.8 vCPU-minutes."]}}